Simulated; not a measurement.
{"formula": "Sr2RhNbO6", "space_group": "Fm-3m", "property": "band gap under pressure", "method": {"name": "r²SCAN, from cells of slightly less and more volume with the shape and atoms relaxed, at 0 K", "program": "dft", "known_error": "In our tests of r²SCAN on nine mostly stiff crystals without moments, the gap's dE/d ln V was on average 1.0 eV from the measured one and its dE/dP 7 meV per GPa, though a soft crystal's error per GPa can be many times that."}, "notes": ["The remaining notes are on the crystal's structure and ground state.", "In our tests on compounds of Rh, Ir, Pd, Pt or Au with oxygen or a halogen, the gap in r²SCAN was typically 30 to 50% narrower than HSE06's, which may itself be too wide."], "structure": {"cell": {"a": 7.949}, "sites": [["Sr", "8c", 0.25, 0.25, 0.25], ["Rh", "4a", 0, 0, 0], ["Nb", "4b", 0.5, 0.5, 0.5], ["O", "24e", 0.2525, 0, 0]], "relaxed_in": "r²SCAN", "starting_structure": "a calculated one from the Alexandria database"}, "values": {"gap_slope_with_pressure_meV_per_GPa": 21.1, "gap_slope_with_log_volume_eV": -3.92, "least_direct_gap_slope_with_log_volume_eV": -3.99, "hydrostatic_bulk_modulus_GPa": 186}, "ground_state": {"method": "r²SCAN", "program": "dft", "energy_above_hull_meV_per_atom": 8, "band_gap_eV": 1.56, "magnetic_order": "none"}, "notes_on_the_results": {"notes": ["With 2% less and more volume (steps of 0.02 in ln V), and the shape and atoms relaxed, the pressure changes by +3.90 and −3.55 GPa, which is a bulk modulus of 186 GPa.", "The r²SCAN gap changes by +79 meV when squeezed and by −78 meV when stretched, so dE/d ln V is −3.92 eV and dE/dP is 21.1 meV per GPa.", "The least direct gap changes by +81 meV when squeezed and by −79 meV when stretched, so its dE/d ln V is −3.99 eV and its dE/dP is 21.4 meV per GPa.", "The remaining notes are on the crystal's structure and ground state.", "The crystal lies 8 meV per atom above another structure of this formula, one from our own calculations in space group P2_1/c."]}, "run_times": {"this_property": ["r²SCAN relaxation in a fixed cell, 3 runs (10 atoms, 7×7×7 k-mesh): from 7 s (1 step) to 11 s (3 steps) on 4 vCPUs (AMD EPYC), summing to 28 s.", "r²SCAN single point with band energies, 3 runs (10 atoms, 4×4×4 k-mesh): from 7 s (bands at 21 k-points) to 7 s (bands at 23 k-points) on 4 vCPUs (AMD EPYC), summing to 21 s.", "Together these used 3.3 vCPU-minutes."]}}